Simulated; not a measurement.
{"formula": "BaPbSi2O6", "space_group": "Cmcm", "property": "Seebeck coefficient against doping and temperature", "of": {"carriers": "holes"}, "method": {"name": "Boltzmann equation at a constant relaxation time, on HSE06's bands with spin–orbit coupling, as our own script fitted them to its levels and r²SCAN's", "program": "The DFT code and BoltzTraP2 26.3.1", "known_error": "In our only tests with gaps over 1 eV in r²SCAN, on three oxides and TiCoSb, whose gaps reach 2.2 eV, it fell short of all 14 measured coefficients, typically by a third."}, "notes": ["BoltzTraP2 interpolated the bands from 175 k-points that symmetry leaves distinct, and misses further points near the edges by about 2 meV.", "Each mass is that of one parabolic band with as many holes and the same conductivity or Seebeck coefficient.", "While one sign of carrier conducts, the coefficient depends on how the relaxation time changes with energy, and not on its length. The second set of values has scattering in proportion to the density of states, which in doped crystals missed measurements by more, nearly always falling short, and sometimes had the wrong sign.", "Doping only moves the Fermi level in the static crystal's bands, which is crude at 10²¹ per cm³. Phonon drag and polarons are left out, and whether the crystal can be so doped or so heated isn't calculated.", "The remaining notes are on the crystal's structure and ground state.", "The gap in r²SCAN is typically 20 to 30% too narrow, by our tests.", "With spin–orbit coupling a gap in r²SCAN is usually too narrow, so it needn't be nearer the real one than the gap without."], "caution": "Some of these results are doubtful; see the notes after them.", "structure": {"cell": {"a": 5.527, "b": 15.481, "c": 7.326}, "sites": [["Ba", "4c", 0, 0.281, 0.25], ["Pb", "4c", 0, 0.5743, 0.25], ["Si", "8f", 0, 0.1043, 0.5298], ["O", "4a", 0, 0, 0], ["O", "4c", 0, 0.876, 0.25], ["O", "16h", 0.2422, 0.1476, 0.0504]], "relaxed_in": "r²SCAN", "starting_structure": "a measured one from the Crystallography Open Database"}, "values": {"net_doping_per_cm3": [1e+18, 1e+19, 1e+20, 1e+21], "seebeck_coefficient_microvolt_per_K": {"300 K": [729, 531, 333, 145], "600 K": [796, 597, 399, 202], "900 K": [824, 626, 427, 228]}, "seebeck_coefficient_with_scattering_by_density_of_states_microvolt_per_K": {"300 K": [719, 521, 324, 145], "600 K": [819, 621, 423, 234], "900 K": [852, 654, 455, 256]}, "seebeck_coefficient_by_axis_microvolt_per_K": {"a": {"300 K": [732, 534, 336, 148], "600 K": [797, 599, 401, 203], "900 K": [822, 624, 426, 225]}, "b": {"300 K": [688, 490, 291, 97], "600 K": [781, 582, 386, 204], "900 K": [851, 653, 456, 268]}, "c": {"300 K": [700, 501, 302, 105], "600 K": [764, 567, 369, 178], "900 K": [850, 652, 456, 272]}}, "conductivity_over_relaxation_time_1e18_per_ohm_m_s": {"300 K": [0.0071, 0.071, 0.71, 6.6], "600 K": [0.0066, 0.066, 0.66, 6.5], "900 K": [0.0065, 0.065, 0.65, 6.4]}, "conductivity_over_relaxation_time_by_axis_1e18_per_ohm_m_s": {"a": {"300 K": [0.02, 0.2, 1.9, 18], "600 K": [0.019, 0.19, 1.9, 18], "900 K": [0.018, 0.18, 1.8, 18]}, "b": {"300 K": [0.00056, 0.0056, 0.054, 0.4], "600 K": [0.00039, 0.0039, 0.038, 0.34], "900 K": [0.00039, 0.0039, 0.039, 0.39]}, "c": {"300 K": [0.0012, 0.012, 0.11, 0.9], "600 K": [0.00081, 0.0081, 0.08, 0.71], "900 K": [0.00077, 0.0077, 0.077, 0.74]}}, "fermi_level_below_the_valence_band_top_eV": {"300 K": [-0.17, -0.11, -0.05, 0.03], "600 K": [-0.38, -0.26, -0.14, 0.0], "900 K": [-0.59, -0.42, -0.24, -0.04]}, "conductivity_mass_in_electron_masses": {"300 K": [4.0, 4.0, 4.0, 4.3], "600 K": [4.3, 4.3, 4.3, 4.4], "900 K": [4.3, 4.3, 4.3, 4.4]}, "seebeck_mass_in_electron_masses": {"300 K": [6.2, 6.2, 6.2, 5.8], "600 K": [5.2, 5.2, 5.2, 4.9], "900 K": [4.3, 4.3, 4.3, 4.1]}, "highest_power_factor_over_relaxation_time_1e10_W_per_m_K2_s": {"300 K": 14, "600 K": 26, "900 K": 33}, "doping_at_that_power_factor_per_cm3": {"300 K": 8e+20, "600 K": 1e+21, "900 K": 1e+21}, "seebeck_coefficient_at_that_power_factor_microvolt_per_K": {"300 K": 162, "600 K": 202, "900 K": 228}, "gap_of_these_bands_eV": 4.94}, "ground_state": {"method": "r²SCAN", "program": "dft", "energy_above_hull_meV_per_atom": 0, "magnetic_order": "none"}, "notes_on_the_results": {"notes": ["The bands are r²SCAN's, corrected by a fit to HSE06's own levels at 50 k-points. Near the edges the fit misses a point that is left out of it by about 11 meV, on average.", "The bands have a gap of 4.94 eV, against a gap of 4.21 eV in r²SCAN with spin–orbit coupling.", "Within 0.3 eV of their top, the valence bands have maxima at the zone-boundary point k = (0.5, 0.5, 0) (one valley) and at the zone-boundary point k = (0.5, 0.5, 0.5) (one valley, 0.04 eV lower). Here k is in the reciprocal axes of the conventional cell. Valleys with a barrier of under 15 meV between them count as one.", "The values without an axis are for grains of all orientations side by side. It can conduct under 5% as well along b and along c as it does at best, so the coefficient there is of little use.", "The highest power factor is sought among the dopings of 10¹⁷ to 10²¹ per cm³ that give the coefficient the carriers' own sign, and leave the Fermi level within 0.5 eV of the gap. At 600 and 900 K it is still rising at one of those limits."]}, "run_times": {"this_property": ["r²SCAN+SOC single point with band energies, 5 runs (20 atoms, 36 k-points): from 16 s (bands at 8 k-points) to 54 s (bands at 88 k-points) on 16 vCPUs (AMD EPYC), summing to 2.7 min.", "Gaussian-process model of a hybrid's correction to the bands, 4 runs: 1 to 2 s each on 4 vCPUs (Intel Xeon), summing to 5 s.", "HSE06+SOC single point with band energies, 6 runs (20 atoms, 3×3×3 k-mesh, light settings): from 55 s to 82 s (both of those: bands at 6 k-points) on 32 vCPUs (AMD EPYC), summing to 6.7 min.", "BoltzTraP2, band interpolation and Boltzmann transport (20 atoms, 11 bands, 175 irreducible k-points): 4 s on 4 vCPUs (Intel Xeon).", "BoltzTraP2, band interpolation and search for valleys (20 atoms, 11 bands, 175 irreducible k-points): 2 s on 4 vCPUs (Intel Xeon).", "Together these used 4.3 vCPU-hours."]}}